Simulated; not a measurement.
{"formula": "TlAlSe2", "space_group": "I4/mcm", "property": "electric field gradients and quadrupole couplings", "method": {"name": "r²SCAN+rVV10", "program": "dft", "known_error": "In our tests on 74 crystals, 83 quadrupole couplings of various elements lay typically 10% from the measured ones, and within 25% four times in five, though small ones can be far off."}, "notes": ["The gradients are for atoms at rest. Vzz is the tensor's principal value of largest size. A coupling is the size of eQVzz/h, for the isotope's tabulated quadrupole moment Q (Stone, IAEA, INDC(NDS)-0833, 2021).", "Spin–orbit coupling is left out, which can move the gradients at and beside Tl. In our tests it moved some heavy elements' by next to nothing, and Bi's in Bi₂Se₃ by over half.", "We haven't compared a gradient at Tl with measurement, so the known error doesn't cover it.", "The remaining notes are on the crystal's structure and ground state.", "The measured crystal that matches it was made under high pressure, and may be only metastable at normal pressure.", "Without spin–orbit coupling, a narrow gap in r²SCAN+rVV10 of a compound of Sb, Te, Hg or Tl can be too wide as well as too narrow.", "With spin–orbit coupling a gap in r²SCAN+rVV10 is usually too narrow, so it needn't be nearer the real one than the gap without."], "caution": "Some of these results are doubtful; see the notes after them.", "structure": {"cell": {"a": 8.073, "c": 6.348}, "sites": [["Tl", "4a", 0, 0, 0.25], ["Al", "4b", 0, 0.5, 0.25], ["Se", "8h", 0.1593, 0.6593, 0]], "relaxed_in": "r²SCAN+rVV10", "starting_structure": "a calculated one from the Materials Project"}, "values": {"sites": {"Tl": {"Vzz_1e21_V_per_m2": 0.097, "asymmetry": 0.0}, "Al": {"Vzz_1e21_V_per_m2": -0.81, "asymmetry": 0.0, "Vzz_axis": "along c", "isotope": "27Al", "quadrupole_coupling_size_MHz": 2.86, "highest_NQR_line_MHz": 0.858}, "Se": {"Vzz_1e21_V_per_m2": 9.17, "asymmetry": 0.86}}}, "ground_state": {"method": "r²SCAN+rVV10", "program": "dft", "energy_above_hull_meV_per_atom": 0, "magnetic_order": "none"}, "notes_on_the_results": {"notes": ["By Löwdin's projections, Al's p orbital along the axis of Vzz holds 0.54 electrons, and the two across it 0.55 each on average. These counts move charge from anions to cations, so they compare only between sites with like neighbours, and to about 0.03 electron. In our tests an imbalance of under 0.2 electron followed the gradient poorly.", "Where the asymmetry is near 1, Vzz's sign and axis say little."]}, "run_times": {"this_property": ["r²SCAN+rVV10 single point with electric field gradients (8 atoms, 192 k-points): 12 s on 4 vCPUs (AMD EPYC).", "r²SCAN+rVV10 single point (8 atoms, 192 k-points): 15 s on 4 vCPUs (AMD EPYC).", "Together these used 1.8 vCPU-minutes."]}}